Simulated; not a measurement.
{"formula": "Ni2GaGe3", "space_group": "C222_1", "property": "electric field gradients and quadrupole couplings", "method": {"name": "r²SCAN", "program": "our DFT code", "known_error": "In our tests on 74 crystals, 83 quadrupole couplings of various elements lay typically 10% from the measured ones, and within 25% four times in five, though small ones can be far off."}, "notes": ["The gradients are for atoms at rest. Vzz is the tensor's principal value of largest size. A coupling is the size of eQVzz/h, for the isotope's tabulated quadrupole moment Q (Stone, IAEA, INDC(NDS)-0833, 2021). A site's number counts its element's sites in the structure's order."], "caution": "Some of these results are doubtful; see the notes after them.", "structure": {"cell": {"a": 5.682, "b": 10.786, "c": 5.677}, "sites": [["Ni", "4b", 0, 0.1337, 0.25], ["Ni", "4b", 0, 0.365, 0.25], ["Ga", "4a", 0.2531, 0, 0], ["Ge", "4a", 0.7543, 0, 0], ["Ge", "8c", 0.1559, 0.2534, 0.5934]], "relaxed_in": "r²SCAN", "starting_structure": "a calculated one from the Materials Project"}, "values": {"sites": {"Ni1": {"Vzz_1e21_V_per_m2": -1.66, "asymmetry": 0.46, "isotope": "61Ni", "quadrupole_coupling_size_MHz": 6.51, "highest_NQR_line_MHz": 3.37}, "Ni2": {"Vzz_1e21_V_per_m2": -1.76, "asymmetry": 0.85, "isotope": "61Ni", "quadrupole_coupling_size_MHz": 6.9, "highest_NQR_line_MHz": 3.84}, "Ga": {"Vzz_1e21_V_per_m2": -2.08, "asymmetry": 0.04, "Vzz_axis": "towards a neighbouring Ge", "isotope": "69Ga", "quadrupole_coupling_size_MHz": 8.61, "highest_NQR_line_MHz": 4.31}, "Ge1": {"Vzz_1e21_V_per_m2": 1.66, "asymmetry": 0.07, "isotope": "73Ge", "quadrupole_coupling_size_MHz": 7.85, "highest_NQR_line_MHz": 1.31}, "Ge2": {"Vzz_1e21_V_per_m2": 5.68, "asymmetry": 0.38, "isotope": "73Ge", "quadrupole_coupling_size_MHz": 26.9, "highest_NQR_line_MHz": 4.43}}}, "ground_state": {"method": "r²SCAN", "program": "our DFT code", "energy_above_hull_meV_per_atom": 52, "magnetic_order": "none"}, "notes_on_the_results": {"notes": ["Among the atoms of Ga, Vzz lies along 2 different directions.", "By Löwdin's projections, Ga's p orbital along the axis of Vzz holds 0.75 electrons, and the two across it 0.71 each on average. These counts move charge from anions to cations, so they compare only between sites with like neighbours, and to about 0.03 electron. In our tests an imbalance of under 0.2 electron followed the gradient poorly.", "The gradient at Ni1 and Ni2 is less sure than the known error says. In our repeats of gradients over 0.3 × 10²¹ V/m² that passed our other checks, our DFT code's and VASP's sizes differed by over a quarter at 17 of 48 sites of Ni and 12 of 44 of Ir, against 4% of all others.", "At Ni1, Ni2, Ge1 and Ge2, a coarser mesh of k-points may change the gradient by up to a quarter, or by 0.04 × 10²¹ V/m² where it is small.", "Where the asymmetry is near 1, Vzz's sign and axis say little."]}, "run_times": {"this_property": ["Our DFT code, r²SCAN single point with electric field gradients, 2 runs (12 atoms): 20 s (560 k-points) and 35 s (1,024 k-points) on 16 vCPUs (AMD EPYC).", "Our DFT code, r²SCAN single point (12 atoms, 560 k-points): 29 s on 16 vCPUs (AMD EPYC).", "Together these used 22 vCPU-minutes."]}}